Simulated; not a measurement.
{"formula": "UBr3Cl", "space_group": "C2/m", "property": "refractive index and optical absorption", "method": {"name": "r²SCAN+rVV10 by independent particles, moved to HSE06's gap, without excitons, local fields, phonons or spin–orbit coupling", "program": "dft", "known_error": "We have no test on magnets, and in our tests on 54 other crystals with direct gaps over 1.2 eV, it missed the refractive index measured below the gap by 3% on average."}, "notes": ["Spin–orbit coupling, which is left out, splits a partly filled f shell, and may change the gap and this spectrum markedly.", "The onsets share the error of HSE06's gap. We have no test on such magnets, and in our tests on four magnetic dioxides of actinides HSE06 missed the measured gap by 0.3 eV on average.", "The remaining notes are on the crystal's structure and ground state.", "A partly filled 5f shell has several states in r²SCAN, and a calculation can end in one that is up to 0.1 eV per atom above the lowest, with another gap and another ranking of the magnetic orders.", "The ground state's moments on uranium are the spins alone, without the orbital moments that spin–orbit coupling brings. The real moments on uranium, and their order, may be quite different, or they may vanish.", "r²SCAN puts the filled 5f levels of uranium too high and the empty ones too low, so the real gap may be much wider than r²SCAN's, as it was by 1.5 to 2 eV in our tests of three dioxides.", "With spin–orbit coupling a gap in r²SCAN+rVV10 is usually too narrow, so it needn't be nearer the real one than the gap without.", "r²SCAN+rVV10 can choose the wrong magnetic order, or give one to a crystal that really has none."], "caution": "Some of these results are doubtful; see the notes after them.", "values": {"refractive_index_at_long_wavelengths": 1.94, "electronic_permittivity": 3.76, "refractive_index_at_589_nm": 2.01, "refractive_index_at_589_nm_by_polarisation": {"at 43° from c": 1.92, "at 36° from a": 2.04, "along b": 2.05}, "birefringence_at_long_wavelengths": 0.105, "birefringence_at_589_nm": 0.127, "abbe_number": null, "onset_of_direct_absorption_at_1_per_μm_eV": 2.82, "onset_above_band_gap_eV": 0.14, "onset_of_direct_absorption_at_10_per_μm_eV": 4.18, "direct_absorption_at_589_nm_per_μm": 0, "efficiency_of_an_ideal_solar_cell_0.5_μm_thick_by_direct_absorption_percent": 6.2}, "structure": {"cell": {"a": 10.831, "b": 8.806, "c": 6.953, "beta": 96.14}, "sites": [["U", "4i", 0.1938, 0, 0.439], ["Br", "4i", 0.328, 0, 0.1423], ["Br", "8j", 0.1308, 0.3067, 0.3282], ["Cl", "4i", 0.0586, 0, 0.7376]], "relaxed_in": "r²SCAN+rVV10", "starting_structure": "a calculated one, made by putting other elements into a structure from the Materials Project or the Crystallography Open Database and relaxing it with the learned potential PET-OMat"}, "ground_state": {"method": "r²SCAN+rVV10", "program": "dft", "energy_above_hull_meV_per_atom": 17, "magnetic_order": "ferromagnetic", "kind_of_order_is_decided_in_this_method": false}, "notes_on_the_results": {"notes": ["Every transition is moved up by 1.80 eV, which makes the least direct gap 2.67 eV, as in HSE06. That is also its band gap.", "The transition across r²SCAN+rVV10's least direct gap, at Γ, is forbidden or nearly so: its Kane energy 2|p|²/m is under 0.01 eV. No transition at that point up to 3.0 eV higher has a mean Kane energy of 1 eV.", "Some polarisation reaches 1 per μm at 2.78 eV, and at 2.93 eV all of them do, a spread of 0.15 eV. The first polarisation lies at 12° from a and the last nearly perpendicular to the ab plane, 85° apart.", "Up to 10 eV, the mean ε₂, smoothed by 0.1 eV, has peaks of 0.67 at 3.1 eV, 2.9 at 5.4 eV and 3.2 at 7.3 eV.", "The mean index rises by 0.0692 from 656 to 486 nm, for an Abbe number of 14.5, which doesn't count, since the crystal absorbs at or near those wavelengths.", "Sunlight (AM1.5G) offers 4.3 mA/cm² above the band gap of 2.67 eV, of which a film 500 nm thick on a mirror, with no reflection at its front, absorbs 2.8. With only the radiative loss of a perfect absorber with that gap, a film's efficiency would be 6.2%. That is as uncertain as the absorption near the edge.", "The shift exceeds the gap that it corrects, so the strength of the absorption near the edge is uncertain. Where that absorption is strong, the index is uncertain too, even at long wavelengths. In a magnet one shift for all transitions is crude, and those within an ion's own shell, which colour many such crystals, are missing. Local fields would lower the index and the absorption most for light polarised perpendicular to its layers. In our tests on four layered semiconductors, that index less the one within the layers was 0.2 to 0.6 too high, so a large birefringence may be half the real one, and a small one many times too small or of the wrong sign. With uranium, spin–orbit coupling could lower the edge by anything from almost nothing to about 1.2 eV, and no value from this spectrum is corrected for that. If p, d or f levels of uranium form a band edge, spin–orbit coupling mixes them, which can brighten a weak or forbidden transition, though not one that parity forbids, and can shrink the spread between polarisations. r²SCAN+rVV10 misplaces the f levels of uranium, so the transitions from or to them are unreliable.", "The remaining notes are on the crystal's structure and ground state.", "The magnetic order is undecided, since the lowest states are too close to rank with confidence.", "The gap depends on the order: in r²SCAN+rVV10 and on the same k-points, another state, with opposed spins and no net moment, has a gap that is 0.06 eV wider."]}, "run_times": {"this_property": ["HSE06 single point with band energies, 2 runs (10 atoms, 3×3×3 k-mesh, bands at 5 k-points, spin-polarised): 3.6 to 3.7 min each on 16 vCPUs (AMD EPYC).", "PBEsol+U single point, 3 runs (10 atoms, 12 k-points, spin-polarised): 12 to 45 s each on 4 vCPUs (AMD EPYC), summing to 90 s.", "PBEsol+U search for the lowest filling of the orbitals (10 atoms, 12 k-points, spin-polarised, light settings): 3.1 min on 4 vCPUs (AMD EPYC).", "r²SCAN+rVV10 single point with independent-particle optics, 2 runs (10 atoms, 120 k-points, spin-polarised): 60 s (1 k-point for the optics, 41 empty bands) and 4.9 min (82 empty bands, k·p interpolation between the k-points) on 16 vCPUs (AMD EPYC).", "Together these used 3.9 vCPU-hours."]}}